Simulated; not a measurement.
{"formula": "Tl2CuAuSe4", "space_group": "I-4", "property": "electric field gradients and quadrupole couplings", "method": {"name": "r²SCAN+rVV10", "program": "dft", "known_error": "These runs use's own PAW data, which differ from the ground state's."}, "notes": ["The gradients are for atoms at rest. Vzz is the tensor's principal value of largest size. A coupling is the size of eQVzz/h, for the isotope's tabulated quadrupole moment Q (Stone, IAEA, INDC(NDS)-0833, 2021). A site's number counts its element's sites in the structure's order.", "Spin–orbit coupling is left out, which can move the gradients at and beside Tl and Au. In our tests it moved some heavy elements' by next to nothing, and Bi's in Bi₂Se₃ by over half.", "We haven't compared a gradient at Tl1 and Tl2 with measurement, so the known error doesn't cover it.", "The remaining notes are on the crystal's structure and ground state.", "r²SCAN+rVV10 puts Cu's and Ag's filled d levels too high, so such a compound's gap is typically 0.6 to 1.1 eV too narrow, and can close."], "structure": {"cell": {"a": 5.951, "c": 12.099}, "sites": [["Tl", "2a", 0, 0, 0], ["Tl", "2c", 0, 0.5, 0.25], ["Cu", "2b", 0, 0, 0.5], ["Au", "2d", 0, 0.5, 0.75], ["Se", "8g", 0.2175, 0.2355, 0.6189]], "relaxed_in": "r²SCAN+rVV10", "starting_structure": "a calculated one from the Open Quantum Materials Database"}, "values": {"sites": {"Tl1": {"Vzz_1e21_V_per_m2": 6.25, "asymmetry": 0.0}, "Tl2": {"Vzz_1e21_V_per_m2": -4.86, "asymmetry": 0.0}, "Cu": {"Vzz_1e21_V_per_m2": 0.46, "asymmetry": 0.0, "isotope": "63Cu", "quadrupole_coupling_size_MHz": 2.45, "highest_NQR_line_MHz": 1.23}, "Au": {"Vzz_1e21_V_per_m2": -2.38, "asymmetry": 0.0, "Vzz_axis": "along c", "isotope": "197Au", "quadrupole_coupling_size_MHz": 31.5, "highest_NQR_line_MHz": 15.7}, "Se": {"Vzz_1e21_V_per_m2": -13.9, "asymmetry": 0.61}}}, "ground_state": {"method": "r²SCAN+rVV10", "program": "dft", "energy_above_hull_meV_per_atom": 88, "magnetic_order": "none"}, "notes_on_the_results": {"notes": ["By Löwdin's projections in the DFT code, Au's d orbitals hold 9.75 electrons, and dxy + dx²−y² − (dxz + dyz)/2 − dz² is +0.02, with z along the axis of Vzz. These counts move charge from anions to cations, so they compare only between sites with like neighbours, and to about 0.03 electron. A positive imbalance makes Vzz more positive, but uneven p orbitals, which aren't counted, often outweigh it.", "The gradient at Au is less sure than the known error says. Those of linear gold(I) were 11 to 38% too small, and those of square-planar gold(III) up to 1.9 mm/s off, most of all where the measured one is near zero.", "At Tl1, Tl2, Cu and Se, a coarser mesh of k-points may change the gradient by up to a quarter, or by 0.04 × 10²¹ V/m² where it is small."]}, "run_times": {"this_property": ["r²SCAN+rVV10 single point with electric field gradients (8 atoms, 2,000 k-points): 1.8 min on 4 vCPUs (Intel Xeon).", "r²SCAN+rVV10 single point with electric field gradients on a coarser k-mesh as a check (8 atoms, 864 k-points): 2.2 min on 4 vCPUs (Intel Xeon).", "r²SCAN+rVV10 single point (8 atoms, 432 k-points): 26 s on 16 vCPUs (Intel Xeon).", "Together these used 23 vCPU-minutes."]}}